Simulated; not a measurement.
{"formula": "Ho2CoGa8", "space_group": "P4/mmm", "property": "orbital make-up of the electronic states", "method": {"name": "r²SCAN, with Löwdin's projections of the states", "program": "our DFT code", "known_error": "In our tests on 61 crystals, our DFT code and VASP agreed within 0.05 eV on a centre and 1 point on a share nine times in ten, but another choice of orbitals often changes a share by 10 to 60% of itself, and typically moves a centre by 0.1 eV, or by 0.3 for an early metal's d and 0.7 for a metal's p."}, "notes": ["Our DFT code projects the states on free atoms' orbitals, made orthogonal by Löwdin's method, and our own script averages over energy, so counts and shares are approximate.", "A shell's centre is the mean energy of the middle 80% of its filled states, over all its element's atoms, and its marks are the means around their 10% and 90% points. Its count includes its share of the bonds, so a formally empty shell has one too.", "Energies are from the Fermi level, and states are counted down to −12 eV, or −17 for Ho 5d, Ga 4s and Ga 4p. A shell may have gaps between its marks, so its centre is a mean and needn't be a level. Weight in a distant band can pull a mark far out, and the centre too.", "Densities of states are of both spins, and are converged to about 5%, except beside narrow peaks and in dips. Those at the Fermi level are averaged over about 0.1 eV, so beside a steep edge they take in its tail.", "The rest of the states lies in shells that aren't named, such as most elements' outer s, or in no orbital, as between the atoms. Most metals' empty p shells aren't projected on, so their neighbours' counts and shares take in part of that weight.", "The d shell of Ho is wide enough to take in part of the neighbours' states, so its weight in the filled states and at the Fermi level can be too high.", "The remaining notes are on the crystal's structure and ground state.", "Ho is calculated as trivalent, with its 4f electrons held in the core, so their moment and levels are left out. Its PAW file is pslibrary's, regenerated with an added f projector that was set by agreement with VASP.", "r²SCAN puts the magnetic metals Cr, Fe and Co too low in energy beside many of their compounds, so one that has been made can seem unstable, most of all where that element is among its competing phases."], "values": {"filled_shells": {"Ho 5d": {"electrons_per_atom": 2.6, "centre_eV": -2.98, "lower_mark_eV": -7.1, "upper_mark_eV": -0.7}, "Co 3d": {"electrons_per_atom": 8.0, "centre_eV": -1.83, "lower_mark_eV": -3.4, "upper_mark_eV": -0.8}, "Ga 4s": {"electrons_per_atom": 1.1, "centre_eV": -6.49, "lower_mark_eV": -9.7, "upper_mark_eV": -2.7}, "Ga 4p": {"electrons_per_atom": 2.0, "centre_eV": -3.63, "lower_mark_eV": -8.4, "upper_mark_eV": -0.9}}, "states_at_the_fermi_level_per_eV_per_atom": 0.32, "mean_states_per_eV_per_atom_in_ranges_from_the_fermi_level": {"−1.5 to 0 eV": 0.48, "−0.3 to 0 eV": 0.29, "0 to 0.3 eV": 0.35, "0 to 1.5 eV": 0.38}, "shares_at_the_fermi_level_percent": {"Ga 4p": 44, "Ho 5d": 20, "Co 3d": 18, "Ga 4s": 15, "the rest": 3}, "states_at_the_fermi_level_per_eV_per_atom_of_its_element": {"Ho 5d": 0.35, "Co 3d": 0.64, "Ga 4s": 0.066, "Ga 4p": 0.19}}, "structure": {"cell": {"a": 4.185, "c": 10.955}, "sites": [["Ho", "2g", 0, 0, 0.306], ["Co", "1a", 0, 0, 0], ["Ga", "2e", 0, 0.5, 0.5], ["Ga", "2h", 0.5, 0.5, 0.3027], ["Ga", "4i", 0, 0.5, 0.1161]], "relaxed_in": "r²SCAN", "starting_structure": "a calculated one from the Materials Project"}, "ground_state": {"method": "r²SCAN", "program": "our DFT code", "energy_above_hull_meV_per_atom": 9, "magnetic_order_without_4f_moments": "none"}, "notes_on_the_results": {"notes": ["Within 1.5 eV of the Fermi level the density of states, per eV and atom and averaged over about 0.1 eV, is highest (0.88) at the lower end of that range. Within 1.5 eV of the Fermi level it is lowest (0.28) at −0.30 eV."]}, "run_times": {"this_property": ["Our DFT code, r²SCAN single point with density of states (11 atoms, 324 k-points, 1,536-point k-mesh for the density of states): 22 s on 16 vCPUs (AMD EPYC)."]}}